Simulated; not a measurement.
{"formula": "La2GeMoO8", "space_group": "I-4", "property": "spin–orbit splittings at the band edges", "method": {"name": "r²SCAN with spin–orbit coupling", "program": "dft", "known_error": "In our tests on 11 semiconductors with no atom heavier than tellurium, r²SCAN's split-off energies were typically 5% under the measured ones (in Carrier and Wei, arXiv:cond-mat/0403409), while its gaps are usually too narrow, and its spin splittings have had only one test against measurement (Sakano et al., arXiv:1205.3005)."}, "notes": ["The bands, and so the gap, were made self-consistent with spin–orbit coupling, with no atom moved.", "Coordinates of k are in the reciprocal axes of the conventional cell.", "The remaining notes are on the crystal's structure and ground state.", "The gap in r²SCAN is typically 20 to 30% too narrow, by our tests."], "values": {"r²SCAN_gap_without_the_coupling_eV": 2.85, "r²SCAN_gap_with_the_coupling_eV": 2.85, "valence_top_at": "near k = (0.04, 0.51, 0.41)", "conduction_bottom_at": "zone-boundary point k = (0.5, 0.5, 0)", "valence_spin_splitting_meV": 6, "valence_spin_splitting_coefficient_α_eV_Å": "under 0.05", "conduction_spin_splitting_meV": 0, "conduction_spin_splitting_coefficient_α_eV_Å": "under 0.05"}, "structure": {"cell": {"a": 5.292, "c": 11.701}, "sites": [["La", "2a", 0, 0, 0], ["La", "2c", 0, 0.5, 0.25], ["Ge", "2b", 0, 0, 0.5], ["Mo", "2d", 0, 0.5, 0.75], ["O", "8g", 0.14, 0.2511, 0.8292], ["O", "8g", 0.1505, 0.7625, 0.4162]], "relaxed_in": "r²SCAN", "starting_structure": "a guess, made by putting other elements into another crystal's structure, and relaxing or resizing it with learned potentials"}, "ground_state": {"method": "r²SCAN", "program": "dft", "energy_above_hull_meV_per_atom": 0, "magnetic_order": "none"}, "notes_on_the_results": {"notes": ["Without the coupling, neither edge is a threefold level that lies clear of the other bands, so no split-off energy is given.", "Spins at the valence edge: the band's two branches lie 5.5 meV apart. The edge lies 0.072 Å⁻¹ from the zone-boundary point k = (0.5, 0, 0.5), where time reversal makes them meet, and 1.5 meV higher than the band there. Near that point they have no splitting that is linear in k, or one with a coefficient under 0.05 eV Å. The fit gives about 0.042, which is too small to be resolved here.", "Spins at the conduction edge: the band's two branches lie within 1 meV of each other. Near the zone-boundary point k = (0.5, 0.5, 0) they have no splitting that is linear in k, or one with a coefficient under 0.05 eV Å. The fit gives about 0.035, which is too small to be resolved here."]}, "run_times": {"this_property": ["r²SCAN+SOC single point with band energies (12 atoms, 75 k-points, with a search for the band edges over many further k-points): 30 s on 16 vCPUs (AMD EPYC)."]}}